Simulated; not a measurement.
{"material": "amorphous SiO₂/largely crystalline HfO₂ with an oxide layer of 75% La and 25% Al", "family": "dipole layers between amorphous silica and largely crystalline hafnia", "design": {"dopant": "La", "codopant": "Al", "share": 25}, "added_cations_1e14_per_cm2": {"Al": 1.81, "La": 5.44}, "method": "Learned potentials made this structure. NEP89 quenched the two films, and PET-MAD relaxed them, and then, with every mass set to 25 u, melted the middle of the stack at 5000 K, held it at 3200 K for 4.5 ps, cooled it to 1400 K in 9 ps and then to 100 K, and relaxed it. r²SCAN at 500 eV (PAW, Γ point, dipole correction) then relaxed it for up to 12 steps, towards 0.12 eV/Å. Atoms tagged 0 stayed where the potentials put them, and those tagged 2 moved as one body. The undoped stacks' and crystalline oxides' values were calculated beforehand in the DFT code, with the same PAW files. A threshold shift is the vacuum step of a blank, which is the same stack with a layer of HfO₂, less this stack's.", "check_against_measurements": "This method missed its check: for six elements, differences between mean shifts were 0.32 V off, where 0.25 was allowed and predicting no change gives 0.44. That supports a large change's direction, and not its size. The other quantities are unchecked. Measured with Al alone, in other stacks: +40 mV for each 10¹⁴/cm² (Suarez-Segovia et al., IEEE Electron Device Letters), and +0.12 V for 0.56 nm of its oxide (Zheng et al., IEEE Transactions on Electron Devices, 2022).", "limits": "There is no silicon channel, gate metal or fixed charge, and the layer was put at the interface by hand. The potentials have no explicit long-range electrostatics. PET-MAD's energies favour large dipoles more than r²SCAN's do, so it probably exaggerates differences between layers. The slab's free faces can set its gap. The melt's height is fixed by an assumed volume for each oxide, which the added thickness mostly repeats.", "note": "This is one small glass. Its step scatters from glass to glass by 0.6 to 1.2 V, depending on the layer, so only the mean of many is a prediction. A state's shares are as the DFT code divides it among the atoms, and another division would give other shares.", "zero_of_the_shifts": "The blank only adds HfO₂ to HfO₂, which should shift nothing, yet its vacuum step lies 0.26 ± 0.05 V from that of the stack with no layer, for an unknown cause. So the zero of these shifts is unsure by about that much, and those from the blank were mostly more negative than the measured ones.", "threshold_shift_of_all_cells_V": {"mean": -0.486, "standard_error": 0.073, "cells": 128, "mean_from_the_stack_with_no_layer": -0.221}, "r2SCAN": {"vacuum_step_hafnia_less_silica_eV": -0.325, "slab_gap_eV": 4.065, "highest_filled_state_shares": {"Si": 0.0, "O": 0.95, "Hf": 0.03, "La": 0.01, "Al": 0.0}, "lowest_empty_state_shares": {"Si": 0.09, "O": 0.47, "Hf": 0.07, "La": 0.36, "Al": 0.01}, "threshold_shift_V": -1.592, "largest_force_left_eV_per_angstrom": 0.057, "dopants": {"Al": {"effective_coordination_number": 3.95, "oxygen_bond_angstrom": 1.777, "share_of_its_oxygens_on_Si": 0.25, "share_of_its_oxygens_on_Hf": 0.62}, "La": {"effective_coordination_number": 5.19, "oxygen_bond_angstrom": 2.417, "share_of_its_oxygens_on_Si": 0.37, "share_of_its_oxygens_on_Hf": 0.63}}, "Si_O_Si_bridges": 43, "oxygens_on_one_Si": 10, "O_O_bonds": 0}, "structure_from_the_learned_potentials": {"cell_angstrom": [10.5, 10.5, 29.0], "elements": "Si Si O O Si O Si O O O O O Si O O O Si O O O O Si O O Si O O O O O Si O O O O O O Si O O Si O O O Si O O O O O O Si O Si O O O Si O Si Si O Si Si Si Si Si O Si O Si O O O O Hf O Hf O O Hf O O Hf Hf Hf O Hf Hf O Hf O O O O O O O O Hf Hf O O O Hf Hf O Hf O O O O O Hf O O Hf Hf O O O Hf O O O O O Hf O O O Hf Hf O O O O Hf Hf Hf O O O O O La O La O O O Al O O O O La O La O Al La La O", "tags": "11101100101010010100111100111001100011101110011100100000011110100000011022212222111112112111122221212221221222112112221111211121112221221121212111111111111111111111", "positions_angstrom": [[0.925, 6.397, 14.463], [0.079, 3.338, 13.764], [9.634, 6.852, 9.969], [8.092, 8.083, 7.582], [0.171, 2.816, 8.918], [5.143, 8.51, 12.783], [3.524, 4.917, 7.607], [3.116, 3.634, 6.663], [4.786, 8.67, 10.095], [4.098, 6.416, 5.115], [3.757, 3.052, 11.154], [0.769, 2.7, 5.686], [1.038, 0.58, 13.951], [2.774, 8.664, 6.085], [2.64, 6.227, 7.248], [7.604, 1.402, 9.556], [5.498, 5.743, 5.748], [10.415, 3.116, 12.161], [1.29, 6.825, 5.16], [4.812, 10.078, 5.679], [3.668, 0.484, 10.589], [3.948, 4.604, 10.671], [9.153, 2.968, 14.388], [2.162, 8.871, 9.994], [6.309, 0.128, 5.874], [5.06, 5.32, 7.254], [6.7, 7.144, 11.162], [5.551, 4.851, 10.558], [3.29, 4.671, 9.17], [6.863, 2.955, 7.317], [2.055, 2.389, 6.642], [5.17, 2.052, 9.096], [2.502, 10.426, 13.916], [10.346, 6.828, 7.501], [1.585, 2.335, 8.201], [8.13, 5.674, 8.595], [0.337, 0.489, 12.472], [7.233, 0.818, 11.039], [5.9, 1.613, 11.598], [6.619, 6.899, 5.692], [10.047, 1.624, 11.622], [10.376, 1.676, 10.03], [0.105, 0.069, 15.212], [3.594, 10.123, 8.114], [2.75, 7.057, 5.854], [10.356, 4.288, 9.693], [8.099, 4.896, 11.172], [6.944, 9.742, 11.102], [6.418, 1.572, 5.114], [9.166, 7.465, 5.26], [8.481, 1.292, 11.931], [3.431, 10.082, 6.508], [10.021, 4.987, 5.749], [7.791, 7.989, 5.974], [2.642, 0.963, 6.144], [6.151, 4.342, 5.14], [6.517, 0.387, 7.459], [6.612, 5.574, 11.556], [3.188, 5.636, 11.594], [3.518, 9.63, 9.673], [4.582, 1.794, 10.597], [9.66, 3.036, 7.67], [9.028, 5.233, 9.917], [9.029, 7.041, 8.421], [10.364, 6.546, 5.89], [6.956, 3.012, 5.684], [6.589, 1.735, 8.344], [8.534, 3.008, 5.287], [9.867, 3.431, 6.095], [2.292, 6.625, 15.337], [5.841, 8.526, 11.344], [7.341, 9.453, 5.421], [6.041, 7.37, 23.88], [8.433, 9.119, 21.872], [3.233, 0.369, 23.827], [5.571, 3.87, 18.343], [5.712, 2.12, 22.068], [9.85, 0.366, 22.358], [6.04, 0.37, 23.88], [3.184, 9.121, 21.87], [3.269, 8.966, 19.619], [0.315, 2.944, 16.703], [8.658, 7.506, 17.846], [0.321, 3.663, 18.751], [8.664, 3.068, 16.392], [7.185, 9.119, 23.457], [3.931, 2.647, 17.957], [8.166, 1.715, 19.847], [4.599, 7.37, 22.353], [6.894, 5.326, 18.762], [5.744, 7.161, 18.523], [4.278, 2.439, 14.65], [6.102, 7.141, 16.453], [5.712, 5.619, 22.068], [3.183, 2.121, 21.87], [0.791, 0.366, 23.883], [3.183, 5.623, 21.871], [6.399, 3.08, 16.661], [8.481, 3.871, 23.832], [8.574, 5.868, 19.692], [1.937, 5.617, 23.458], [6.04, 3.871, 23.881], [0.462, 9.118, 22.07], [9.07, 2.429, 18.288], [7.186, 5.619, 23.458], [1.936, 2.118, 23.458], [1.917, 9.494, 18.158], [7.186, 2.119, 23.458], [0.791, 3.868, 23.886], [3.232, 3.87, 23.826], [7.195, 7.657, 19.84], [4.438, 7.268, 20.209], [8.433, 2.121, 21.873], [8.126, 6.91, 16.041], [0.816, 4.714, 14.215], [3.233, 7.37, 23.829], [9.849, 7.367, 22.358], [4.6, 3.871, 22.354], [4.374, 5.61, 18.152], [9.412, 3.925, 20.286], [7.299, 10.474, 19.065], [2.987, 5.532, 19.7], [0.461, 5.618, 22.071], [1.807, 4.978, 17.947], [7.978, 4.876, 15.73], [0.886, 7.128, 13.047], [0.46, 2.118, 22.073], [3.093, 2.256, 19.788], [4.391, 3.905, 20.216], [3.956, 0.403, 20.067], [0.793, 7.368, 23.883], [1.938, 9.116, 23.457], [9.849, 3.867, 22.359], [4.716, 8.902, 18.205], [8.482, 7.37, 23.832], [8.482, 0.368, 23.83], [1.337, 1.727, 18.911], [8.679, 9.053, 19.453], [4.6, 0.371, 22.355], [0.96, 0.525, 17.365], [5.711, 9.12, 22.067], [2.514, 1.146, 16.295], [8.433, 5.622, 21.873], [9.816, 7.424, 20.192], [2.027, 7.281, 19.534], [6.373, 3.262, 14.204], [7.97, 1.122, 16.025], [5.725, 0.623, 17.488], [4.835, 10.18, 15.492], [6.287, 5.217, 13.084], [10.182, 6.769, 15.456], [3.627, 0.817, 14.95], [9.583, 0.269, 20.262], [1.8, 3.884, 20.18], [9.741, 5.263, 18.15], [6.379, 2.36, 19.322], [4.508, 8.027, 14.866], [9.712, 9.874, 17.545], [2.514, 3.609, 16.055], [8.135, 8.746, 15.269], [8.942, 10.14, 15.899], [1.512, 6.991, 10.933], [0.707, 7.187, 17.632], [1.223, 2.226, 14.175]]}, "structure_after_r2SCAN": {"cell_angstrom": [10.5, 10.5, 29.0], "elements": "Si Si O O Si O Si O O O O O Si O O O Si O O O O Si O O Si O O O O O Si O O O O O O Si O O Si O O O Si O O O O O O Si O Si O O O Si O Si Si O Si Si Si Si Si O Si O Si O O O O Hf O Hf O O Hf O O Hf Hf Hf O Hf Hf O Hf O O O O O O O O Hf Hf O O O Hf Hf O Hf O O O O O Hf O O Hf Hf O O O Hf O O O O O Hf O O O Hf Hf O O O O Hf Hf Hf O O O O O La O La O O O Al O O O O La O La O Al La La O", "tags": "11101100101010010100111100111001100011101110011100100000011110100000011022212222111112112111122221212221221222112112221111211121112221221121212111111111111111111111", "positions_angstrom": [[1.346, 6.568, 14.437], [0.434, 3.522, 13.673], [9.638, 6.864, 9.962], [8.092, 8.083, 7.582], [0.183, 2.839, 8.91], [5.382, 8.617, 12.691], [3.524, 4.917, 7.607], [3.116, 3.634, 6.663], [5.065, 8.877, 10.002], [4.098, 6.416, 5.115], [3.841, 3.072, 11.173], [0.769, 2.7, 5.686], [1.418, 0.807, 13.868], [2.774, 8.664, 6.085], [2.64, 6.227, 7.248], [7.666, 1.467, 9.52], [5.498, 5.743, 5.748], [10.638, 3.288, 12.083], [1.29, 6.825, 5.16], [4.812, 10.078, 5.679], [3.698, 0.513, 10.592], [3.979, 4.62, 10.676], [9.548, 3.032, 14.325], [2.393, 8.772, 10.013], [6.309, 0.128, 5.874], [5.06, 5.32, 7.254], [6.861, 7.224, 11.033], [5.567, 4.957, 10.569], [3.322, 4.653, 9.168], [6.863, 2.955, 7.317], [2.055, 2.389, 6.642], [5.191, 2.062, 9.101], [2.887, 10.688, 13.741], [10.346, 6.828, 7.501], [1.585, 2.335, 8.201], [8.13, 5.674, 8.595], [0.516, 0.682, 12.496], [7.382, 0.915, 11.032], [5.992, 1.61, 11.565], [6.619, 6.899, 5.692], [10.183, 1.782, 11.651], [10.42, 1.722, 10.043], [0.566, 0.268, 15.17], [3.594, 10.123, 8.114], [2.75, 7.057, 5.854], [10.367, 4.322, 9.652], [8.116, 4.908, 11.171], [7.245, 9.818, 11.113], [6.418, 1.572, 5.114], [9.166, 7.465, 5.26], [8.59, 1.508, 11.933], [3.431, 10.082, 6.508], [10.021, 4.987, 5.749], [7.791, 7.989, 5.974], [2.642, 0.963, 6.144], [6.151, 4.342, 5.14], [6.517, 0.387, 7.459], [6.66, 5.693, 11.519], [3.175, 5.618, 11.592], [3.662, 9.655, 9.678], [4.642, 1.801, 10.618], [9.66, 3.036, 7.67], [9.038, 5.241, 9.909], [9.029, 7.041, 8.421], [10.364, 6.546, 5.89], [6.956, 3.012, 5.684], [6.589, 1.735, 8.344], [8.534, 3.008, 5.287], [9.867, 3.431, 6.095], [2.795, 6.656, 15.187], [6.082, 8.647, 11.265], [7.341, 9.453, 5.421], [6.604, 7.473, 23.757], [8.996, 9.222, 21.75], [3.796, 0.472, 23.705], [6.08, 3.985, 18.222], [6.275, 2.223, 21.946], [10.413, 0.469, 22.236], [6.604, 0.473, 23.758], [3.747, 9.224, 21.748], [3.867, 9.09, 19.497], [0.789, 3.294, 16.535], [8.945, 7.642, 17.794], [0.857, 3.835, 18.625], [9.151, 3.207, 16.316], [7.748, 9.222, 23.335], [4.453, 2.758, 17.828], [8.749, 1.849, 19.721], [5.162, 7.473, 22.231], [7.423, 5.415, 18.645], [6.332, 7.262, 18.411], [4.754, 2.594, 14.577], [6.568, 7.221, 16.306], [6.275, 5.722, 21.945], [3.746, 2.224, 21.748], [1.354, 0.47, 23.761], [3.746, 5.726, 21.749], [6.913, 3.231, 16.52], [9.044, 3.974, 23.71], [9.052, 5.973, 19.629], [2.5, 5.72, 23.336], [6.604, 3.974, 23.759], [1.025, 9.221, 21.948], [9.705, 2.481, 18.151], [7.749, 5.722, 23.336], [2.499, 2.22, 23.336], [2.512, 9.629, 18.027], [7.749, 2.222, 23.336], [1.354, 3.971, 23.764], [3.795, 3.973, 23.704], [7.698, 7.705, 19.88], [5.008, 7.376, 20.08], [8.996, 2.224, 21.751], [8.601, 7.049, 15.948], [1.107, 4.939, 14.048], [3.796, 7.473, 23.707], [10.412, 7.47, 22.236], [5.163, 3.974, 22.232], [4.923, 5.742, 18.031], [9.931, 3.991, 20.161], [7.824, 10.595, 18.974], [3.535, 5.67, 19.58], [1.024, 5.721, 21.949], [2.329, 5.185, 17.873], [8.486, 5.027, 15.58], [1.194, 7.429, 13.104], [1.024, 2.221, 21.951], [3.618, 2.377, 19.663], [4.94, 4.013, 20.086], [4.505, 0.526, 19.944], [1.356, 7.47, 23.76], [2.501, 9.219, 23.335], [10.412, 3.97, 22.237], [5.315, 9.017, 18.094], [9.045, 7.473, 23.71], [9.045, 0.471, 23.708], [1.868, 1.89, 18.755], [9.124, 9.159, 19.437], [5.164, 0.474, 22.233], [1.474, 0.614, 17.288], [6.274, 9.224, 21.945], [2.915, 1.339, 16.145], [8.996, 5.725, 21.751], [10.357, 7.526, 20.04], [2.593, 7.437, 19.482], [6.82, 3.462, 14.123], [8.468, 1.202, 16.049], [6.262, 0.754, 17.348], [5.21, 10.316, 15.395], [6.369, 5.444, 13.071], [10.69, 6.94, 15.518], [4.044, 0.981, 14.826], [10.128, 0.367, 20.148], [2.346, 4.01, 20.064], [10.224, 5.43, 18.084], [6.982, 2.508, 19.166], [4.925, 8.113, 14.833], [10.274, 9.877, 17.467], [2.967, 3.824, 15.914], [8.634, 8.877, 15.177], [9.45, 10.238, 15.859], [1.528, 7.021, 10.982], [1.132, 7.39, 17.696], [1.626, 2.455, 14.03]]}, "run_times": ["melt and quench of 2 cells with the learned potential PET-MAD, 64 runs (164 atoms): 2,437 to 4,564 s each on 4 vCPUs (AMD EPYC, Intel Xeon).", "r²SCAN relaxation, 128 runs (164 atoms): 139 to 1,220 s each on 16 vCPUs (AMD EPYC, Intel Xeon).", "HSE06 single point, 4 runs (164 atoms): 522 to 1,167 s each on 16 vCPUs (AMD EPYC, Intel Xeon)."]}